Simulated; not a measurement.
{"formula": "Ta6Rh5Pd", "space_group": "Immm", "property": "orbital make-up of the electronic states", "method": {"name": "r²SCAN, with Löwdin's projections of the states", "program": "our DFT code", "known_error": "In our tests on 61 crystals, our DFT code and VASP agreed within 0.05 eV on a centre and 1 point on a share nine times in ten, but another choice of orbitals often changes a share by 10 to 60% of itself, and typically moves a centre by 0.1 eV, or by 0.3 for an early metal's d and 0.7 for a metal's p."}, "notes": ["Our DFT code projects the states on free atoms' orbitals, made orthogonal by Löwdin's method, and our own script averages over energy, so counts and shares are approximate.", "A shell's centre is the mean energy of the middle 80% of its filled states, over all its element's atoms, and its marks are the means around their 10% and 90% points. Its count includes its share of the bonds, so a formally empty shell has one too.", "Energies are from the Fermi level, and states are counted down to −12 eV, or −17 for Ta 5d. A shell may have gaps between its marks, so its centre is a mean and needn't be a level. Weight in a distant band can pull a mark far out, and the centre too.", "Densities of states are of both spins, and are converged to about 5%, except beside narrow peaks and in dips. Those at the Fermi level are averaged over about 0.1 eV, so beside a steep edge they take in its tail.", "The rest of the states lies in shells that aren't named, such as most elements' outer s, or in no orbital, as between the atoms. Most metals' empty p shells aren't projected on, so their neighbours' counts and shares take in part of that weight.", "These states are calculated without spin–orbit coupling, which would split Ta 5d."], "structure": {"cell": {"a": 4.022, "b": 7.757, "c": 12.051}, "sites": [["Ta", "4g", 0, 0.245, 0], ["Ta", "8l", 0, 0.2527, 0.3323], ["Rh", "2b", 0, 0.5, 0.5], ["Rh", "4i", 0, 0, 0.1679], ["Rh", "4j", 0.5, 0, 0.3356], ["Pd", "2c", 0.5, 0.5, 0]], "relaxed_in": "r²SCAN", "starting_structure": "a calculated one from the Alexandria database"}, "values": {"filled_shells": {"Ta 5d": {"electrons_per_atom": 3.9, "centre_eV": -2.61, "lower_mark_eV": -5.2, "upper_mark_eV": -0.4}, "Rh 4d": {"electrons_per_atom": 8.2, "centre_eV": -3.16, "lower_mark_eV": -5.0, "upper_mark_eV": -1.3}, "Pd 4d": {"electrons_per_atom": 9.1, "centre_eV": -4.06, "lower_mark_eV": -5.4, "upper_mark_eV": -2.0}}, "states_at_the_fermi_level_per_eV_per_atom": 0.69, "mean_states_per_eV_per_atom_in_ranges_from_the_fermi_level": {"−1.5 to 0 eV": 0.9, "−0.3 to 0 eV": 0.72, "0 to 0.3 eV": 0.7, "0 to 1.5 eV": 0.63}, "shares_at_the_fermi_level_percent": {"Ta 5d": 63, "Rh 4d": 21, "Pd 4d": 2, "the rest": 13}, "states_at_the_fermi_level_per_eV_per_atom_of_its_element": {"Ta 5d": 0.87, "Rh 4d": 0.35, "Pd 4d": 0.17}}, "ground_state": {"method": "r²SCAN", "program": "our DFT code", "energy_above_hull_meV_per_atom": 35, "magnetic_order": "none"}, "notes_on_the_results": {"notes": ["Within 1.5 eV of the Fermi level the density of states, per eV and atom and averaged over about 0.1 eV, is highest (1.15) at −1.05 eV. Within 1.5 eV of the Fermi level it is lowest (0.56) at +1.30 eV."]}, "run_times": {"this_property": ["Our DFT code, r²SCAN single point with density of states (12 atoms, 10×10×10 k-mesh, 18×18×18 k-mesh for the density of states): 99 s on 16 vCPUs (AMD EPYC)."]}}